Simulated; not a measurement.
{"formula": "LuIr2", "space_group": "Fd-3m", "property": "relaxed structure and ground state", "method": {"name": "rev-vdW-DF2", "program": "VASP 6.6.1", "in_general": "The crystal is relaxed with density functional theory in VASP, a plane-wave PAW code, using rev-vdW-DF2, a nonlocal van der Waals functional, with spin. DFT starts from a learned potential's guess (PET-MAD or PET-OMat) where that lies near the starting structure, and from the starting structure too where the guess goes far. A few collinear magnetic orders are tried wherever a moment survives, and the relaxation keeps the starting symmetry unless such an order lowers it. All this is at 0 K, for perfectly ordered crystals, without zero-point energy, spin–orbit coupling or a Hubbard U. VASP gives the energies, forces and stresses, and our own optimiser moves the atoms and the cell, with the stress corrected for the finite cutoff."}, "values": {"volume_Å3_per_atom": 17.4, "density_g_per_cm3": 17.79, "formation_energy_eV_per_atom": -0.788, "band_gap_eV": 0.0, "magnetic_order": "none"}, "structure": {"origin_choice": 2, "cell": {"a": 7.475}, "sites": [["Lu", "8a", 0.125, 0.125, 0.125], ["Ir", "16d", 0.5, 0.5, 0.5]], "relaxed_in": "rev-vdW-DF2", "starting_structure": "a measured one from the Crystallography Open Database", "before_relaxation": {"space_group": "Fd-3m", "origin_choice": 2, "cell": {"a": 7.453}, "sites": [["Lu", "8a", 0.125, 0.125, 0.125], ["Ir", "16d", 0.5, 0.5, 0.5]]}}, "measured": ["Measured at an unlisted temperature: a = 7.453 Å (Takano et al., Solid State Communications 61, 611, 1987; COD 1522985). The relaxed volume is 0.9% larger."], "notes_on_the_results": {"notes": ["Relaxed LuIr₂: space group Fd-3m, 6 atoms in the primitive cell, 17.40 Å³ per atom, 17.79 g/cm³", "Neighbours: Lu has 12 Ir at 3.10 Å and 4 Lu at 3.24 Å. Ir has 6 Ir at 2.64 Å and 6 Lu at 3.10 Å [icosahedron].", "Formation energy: −0.788 eV per atom, from hcp Lu (space group P6_3/mmc) and fcc Ir (space group Fm-3m).", "Magnetism: no moments. No lower state came from starting with parallel or opposed spins.", "Band gap (rev-vdW-DF2): none, so it is a metal. The density of states at the Fermi level, averaged over about 0.1 eV, is 0.56 per eV per atom."]}, "run_times": {"this_calculation": ["VASP, rev-vdW-DF2 single point, 9 runs: from 34 s (6 atoms, 6×6×6 k-mesh, light settings) to 3.7 min (12 atoms, 108 k-points, spin-polarised, light settings) on 16 vCPUs, summing to 11 min.", "The learned potential PET-OMat, finite-difference Hessian to precondition DFT's relaxation (6 atoms): 7 s on 4 vCPUs (Intel Xeon).", "VASP, rev-vdW-DF2 relaxation (6 atoms, 6×6×6 k-mesh, 3 steps): 1.9 min on 16 vCPUs (AMD EPYC).", "VASP, rev-vdW-DF2 single point with band energies (6 atoms, 432 k-points, bands at 45 k-points): 69 s on 16 vCPUs (Intel Xeon).", "Together these used 3.6 vCPU-hours."]}}